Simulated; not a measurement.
{"material": "amorphous Zr₆₇Ni₂₆Al₇", "nominal_atomic_percent": {"Al": 7.0, "Ni": 26.0, "Zr": 67.0}, "how_its_cells_were_made": "The learned potential PET-MAD-S 1.6 cooled 6 melts of about 100 atoms (starting temperature 2100 to 2300 K) at 23 to 25 K/ps, with its pressure corrected to DFT's, to 45% of their starting temperature, and then to 300 K in a few ps. VASP, in r²SCAN at one k-point, without spin, then relaxed each glass's atoms and volume at 0 K. So fast a quench leaves more disorder than a real glass has, and the composition may really crystallise or unmix.", "cell": "Number 6 of 6. One cell's values scatter about the glass's.", "atoms_in_the_cell": {"Al": 8, "Ni": 26, "Zr": 68}, "structure": {"method": "A learned potential's quench, relaxed in r²SCAN by VASP.", "cubic_cell_side_angstrom": 12.521, "positions_angstrom": {"Al": [[4.96, 1.59, 10.08], [2.25, 8.65, 11.35], [6.28, 8.62, 10.94], [12.16, 8.09, 11.64], [3.06, 6.02, 8.47], [8.9, 0.03, 12.47], [1.28, 7.28, 3.75], [4.63, 11.52, 7.69]], "Ni": [[7.4, 5.34, 0.89], [0.29, 5.27, 8.64], [6.61, 9.84, 2.9], [11.45, 2.33, 5.26], [1.67, 11.44, 12.35], [1.11, 2.57, 11.76], [10.75, 9.21, 10.07], [0.87, 5.53, 1.62], [9.45, 3.78, 4.51], [8.71, 10.45, 10.93], [8.37, 6.19, 4.76], [10.88, 7.43, 7.38], [2.84, 11.58, 2.3], [4.75, 5.31, 1.49], [4.12, 10.03, 5.87], [11.61, 0.07, 7.94], [0.4, 8.21, 6.11], [3.14, 1.52, 2.99], [9.96, 2.1, 12.21], [11.23, 5.9, 12.29], [8.94, 4.23, 8.83], [4.38, 6.78, 3.57], [5.5, 6.97, 8.51], [1.15, 2.61, 2.04], [0.84, 0.24, 5.96], [3.07, 3.97, 6.88]], "Zr": [[6.05, 0.61, 12.5], [9.18, 4.43, 11.71], [1.02, 10.16, 4.68], [10.28, 12.33, 10.04], [1.09, 5.74, 11.07], [12.27, 4.51, 3.71], [7.9, 1.53, 4.58], [0.88, 0.79, 9.69], [8.58, 8.82, 9.04], [6.53, 1.14, 7.49], [10.69, 10.27, 0.27], [9.79, 1.87, 7.49], [0.6, 0.13, 2.94], [0.37, 2.55, 7.42], [2.81, 4.11, 0.41], [2.94, 1.01, 0.37], [1.12, 9.69, 1.49], [4.28, 10.09, 0.2], [6.33, 7.91, 4.64], [8.68, 8.16, 2.62], [9.61, 5.17, 2.31], [0.85, 7.97, 8.68], [10.73, 4.68, 6.75], [8.91, 9.36, 5.67], [10.61, 6.37, 9.69], [5.95, 7.51, 1.18], [3.96, 9.45, 3.27], [7.87, 2.11, 10.14], [5.0, 2.61, 5.31], [2.56, 3.45, 9.82], [7.26, 6.0, 10.06], [5.09, 2.69, 2.21], [3.05, 7.86, 6.08], [7.98, 2.43, 1.48], [11.88, 3.66, 0.61], [6.23, 9.21, 7.28], [2.81, 7.15, 1.24], [8.71, 11.95, 2.79], [6.61, 4.91, 3.44], [10.81, 12.32, 5.3], [3.0, 4.78, 3.6], [3.95, 8.93, 9.11], [3.32, 11.68, 10.28], [11.54, 7.46, 1.8], [5.47, 12.32, 2.61], [11.04, 10.18, 3.21], [8.53, 11.54, 7.57], [12.07, 0.54, 0.03], [7.42, 10.22, 0.57], [8.98, 7.59, 12.15], [5.47, 3.98, 8.65], [3.39, 12.31, 4.94], [11.44, 3.16, 9.95], [6.47, 11.41, 10.01], [10.59, 1.94, 2.85], [0.3, 10.58, 10.33], [6.52, 11.27, 5.11], [1.72, 2.44, 4.85], [3.28, 1.55, 7.64], [7.62, 3.86, 6.47], [10.84, 7.09, 4.82], [8.22, 6.59, 7.16], [5.02, 5.62, 6.23], [5.87, 3.77, 11.96], [11.35, 10.05, 7.47], [1.13, 5.51, 6.21], [4.23, 6.32, 11.11], [1.83, 10.92, 7.51]]}}, "density": {"method": "The volume that VASP's r²SCAN gave after the learned potential's quench.", "known_error": "Against 31 measured amorphous metals it was 3% high on average, and its root-mean-square error in a change was 9%.", "g_per_cm3": 6.72}, "resistivity": {"method": "Calculated by the Kubo–Greenwood formula, in r²SCAN without spin, by our plane-wave PAW DFT code, at 500 eV on a shifted 3×3×3 mesh. The formula's delta function is broadened to a half-width of 0.1 eV at 1/e of its height. The conductivity is averaged over the axes. The structure is VASP's relaxed one, with no thermal motion, so the temperature enters only by the Fermi function. Spin–orbit coupling, localisation beyond the cell, and a real sample's impurities, voids and surfaces are left out.", "known_error": "It narrowly missed our bar on 93 measured amorphous metals with under 40% of Mn, Fe and Co. It was about 10% low on average, and the root-mean-square error of the logarithm was 26% (32% among films), against 53% for one constant. By a split made afterwards, the 71 that are based on transition metals give 21% against 28%, with 83% of clearly different pairs in the right order, where our bar is 85%. All ten that measure over 300 µΩ cm came out at 0.4 to 0.7 of that. Only one of the 93 held nitrogen, and none was a boride or phosphide of an early transition metal.", "cautions": ["Some of these results are doubtful; see the notes after them."], "at_300_k_microohm_cm": 173.0, "at_other_broadenings_microohm_cm": {"0.05 eV": 182.0, "0.2 eV": 168.0, "0.4 eV": 159.0}, "notes_on_the_results": {"cautions": ["In this cell, the program found no broadening at which the conductivity is level at 300 K.", "Among the checked alloys that were calculated at 100 to 200 µΩ cm, one constant did as well as this method (22%), so a small difference from another such alloy may not be real."]}}, "density_of_states": {"method": "Our sums over the same levels, in r²SCAN without spin, by our plane-wave PAW DFT code, each broadened by exp(−x²/s²) with s = 0.15 eV, and counting both spins.", "known_error": "It wasn't checked against measurements. A measured Sommerfeld coefficient is larger than the bare one, by the electrons' coupling to vibrations and spins.", "at_the_fermi_level_per_ev_and_atom": 0.91}, "run_times": ["r²SCAN ground state and Kubo–Greenwood sums in our DFT code (102 atoms): 366 s on 16 vCPUs (AMD EPYC)."]}